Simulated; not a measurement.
{"formula": "CaGa2Cl8", "space_group": "C2/c", "property": "orbital make-up of the electronic states", "method": {"name": "r²SCAN+rVV10, with Löwdin's projections of the states", "program": "our DFT code", "known_error": "In our tests on 61 crystals, our DFT code and VASP agreed within 0.05 eV on a centre and 1 point on a share nine times in ten, but another choice of orbitals often changes a share by 10 to 60% of itself, and typically moves a centre by 0.1 eV, or by 0.3 for an early metal's d and 0.7 for a metal's p."}, "notes": ["Our DFT code projects the states on free atoms' orbitals, made orthogonal by Löwdin's method, and our own script averages over energy, so counts and shares are approximate.", "A shell's centre is the mean energy of the middle 80% of its filled states, over all its element's atoms, and its marks are the means around their 10% and 90% points. Its count includes its share of the bonds, so a formally empty shell has one too.", "Energies are from the valence-band top, and states are counted down to −17 eV. A shell may have gaps between its marks, so its centre is a mean and needn't be a level. Weight in a distant band can pull a mark far out, and the centre too.", "The shares of the highest filled and the lowest empty state are means over any states that are degenerate with them. Those within 0.3 eV can differ, since a flatter band nearby can outweigh that state.", "The rest of the states lies in shells that aren't named, such as most elements' outer s, or in no orbital, as between the atoms. Most metals' empty p shells aren't projected on, so their neighbours' counts and shares take in part of that weight.", "The empty d shell of Ca is projected on for the shares, and not for the counts.", "The d shell of Ca is wide enough to take in part of the neighbours' states, so its weight in the filled states can be too high.", "The remaining notes are on the crystal's structure and ground state.", "The gap of a halide in r²SCAN+rVV10 is typically 25 to 35% too narrow, by our tests."], "caution": "The crystal's structure or ground state is in some doubt; see the notes after the results.", "structure": {"cell": {"a": 21.059, "b": 6.868, "c": 12.27, "beta": 137.86}, "sites": [["Ca", "4e", 0, -0.1391, 0.25], ["Ga", "8f", 0.0897, 0.2709, 0.5329], ["Cl", "8f", 0.0571, 0.1847, 0.1797], ["Cl", "8f", 0.126, 0.2938, 0.7518], ["Cl", "8f", 0.1206, 0.5525, 0.4987], ["Cl", "8f", 0.1687, 0.0343, 0.556]], "relaxed_in": "r²SCAN+rVV10", "starting_structure": "a calculated one from the Alexandria database"}, "values": {"filled_shells": {"Ga 4s": {"electrons_per_atom": 0.8, "centre_eV": -7.63, "lower_mark_eV": -14.4, "upper_mark_eV": -4.9}, "Ga 4p": {"electrons_per_atom": 1.5, "centre_eV": null, "lower_mark_eV": null, "upper_mark_eV": -1.9}, "Cl 3p": {"electrons_per_atom": 5.5, "centre_eV": -1.35, "lower_mark_eV": -3.4, "upper_mark_eV": -0.3}}, "shares_within_0.3_eV_of_the_valence_band_top_percent": {"Cl 3p": 98, "the rest": 1}, "shares_within_0.3_eV_of_the_conduction_band_bottom_percent": {"Ga 4s": 42, "Cl 3p": 24, "Ca 3d": 12, "Ga 4p": 3, "the rest": 19}, "shares_of_the_highest_filled_state_percent": {"Cl 3p": 99}, "shares_of_the_lowest_empty_state_percent": {"Ga 4s": 41, "Cl 3p": 21, "Ca 3d": 10, "Ga 4p": 3, "the rest": 25}}, "ground_state": {"method": "r²SCAN+rVV10", "program": "our DFT code", "energy_above_hull_meV_per_atom": 0, "magnetic_order": "none"}, "notes_on_the_results": {"notes": ["Part of Ga 4p lies far down, among the s bands, which pull its lower mark down to −14.5 eV, and can pull its centre too, which comes out at −6.84 eV, so neither is given as a value.", "The remaining notes are on the crystal's structure and ground state.", "The crystal's relaxation moved far from the starting structure."]}, "run_times": {"this_property": ["Our DFT code, r²SCAN+rVV10 single point with density of states, 2 runs (22 atoms, 4×4×4 k-mesh, 9×9×9 k-mesh for the density of states): 3.0 to 6.6 min each on 16 vCPUs (Intel Xeon).", "Of these, the runs added for the analysis of the shells (methods run: r²SCAN+rVV10) used 1.8 vCPU-hours.", "Of these, the runs added for the analysis of the band edges (methods run: r²SCAN+rVV10) used 48 vCPU-minutes.", "A calculation may also rest on runs that weren't added for it."]}}